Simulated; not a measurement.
{"material": "amorphous SiO₂/largely crystalline HfO₂ with an oxide layer of 75% Al and 25% Ag", "family": "dipole layers between amorphous silica and largely crystalline hafnia", "design": {"dopant": "Al", "codopant": "Ag", "share": 25}, "added_cations_1e14_per_cm2": {"Ag": 1.81, "Al": 5.44}, "method": "Learned potentials made this structure. NEP89 quenched the two films, and PET-MAD relaxed them, and then, with every mass set to 25 u, melted the middle of the stack at 5000 K, held it at 3200 K for 4.5 ps, cooled it to 1400 K in 9 ps and then to 100 K, and relaxed it. r²SCAN at 500 eV (PAW, Γ point, dipole correction) then relaxed it for up to 12 steps, towards 0.12 eV/Å. Atoms tagged 0 stayed where the potentials put them, and those tagged 2 moved as one body. The undoped stacks' and crystalline oxides' values were calculated beforehand in the DFT code, with the same PAW files. A threshold shift is the vacuum step of a blank, which is the same stack with a layer of HfO₂, less this stack's.", "check_against_measurements": "This method missed its check: for six elements, differences between mean shifts were 0.32 V off, where 0.25 was allowed and predicting no change gives 0.44. That supports a large change's direction, and not its size. The other quantities are unchecked. No measured shift was compared for Ag. Measured with Al alone, in other stacks: +40 mV for each 10¹⁴/cm² (Suarez-Segovia et al., IEEE Electron Device Letters), and +0.12 V for 0.56 nm of its oxide (Zheng et al., IEEE Transactions on Electron Devices, 2022).", "limits": "There is no silicon channel, gate metal or fixed charge, and the layer was put at the interface by hand. The potentials have no explicit long-range electrostatics. PET-MAD's energies favour large dipoles more than r²SCAN's do, so it probably exaggerates differences between layers. The slab's free faces can set its gap. The melt's height is fixed by an assumed volume for each oxide, which the added thickness mostly repeats.", "note": "This is one small glass. Its step scatters from glass to glass by 0.6 to 1.2 V, depending on the layer, so only the mean of many is a prediction. A state's shares are as the DFT code divides it among the atoms, and another division would give other shares.", "zero_of_the_shifts": "The blank only adds HfO₂ to HfO₂, which should shift nothing, yet its vacuum step lies 0.26 ± 0.05 V from that of the stack with no layer, for an unknown cause. So the zero of these shifts is unsure by about that much, and those from the blank were mostly more negative than the measured ones.", "threshold_shift_of_all_cells_V": {"mean": -0.353, "standard_error": 0.078, "cells": 125, "mean_from_the_stack_with_no_layer": -0.095}, "r2SCAN": {"vacuum_step_hafnia_less_silica_eV": -0.46, "slab_gap_eV": 3.448, "highest_filled_state_shares": {"O": 0.47, "Si": 0.0, "Hf": 0.01, "Ag": 0.49, "Al": 0.03}, "lowest_empty_state_shares": {"O": 0.52, "Si": 0.06, "Hf": 0.05, "Ag": 0.31, "Al": 0.05}, "threshold_shift_V": -0.836, "largest_force_left_eV_per_angstrom": 0.117, "dopants": {"Ag": {"effective_coordination_number": 3.89, "oxygen_bond_angstrom": 2.458, "share_of_its_oxygens_on_Si": 0.5, "share_of_its_oxygens_on_Hf": 0.3}, "Al": {"effective_coordination_number": 3.89, "oxygen_bond_angstrom": 1.756, "share_of_its_oxygens_on_Si": 0.42, "share_of_its_oxygens_on_Hf": 0.47}}, "Si_O_Si_bridges": 44, "oxygens_on_one_Si": 8, "O_O_bonds": 0}, "structure_from_the_learned_potentials": {"cell_angstrom": [10.5, 10.5, 28.0], "elements": "O O Si O O O O Si O O O Si O O O Si O Si Si O O O O O O O Si O Si Si O O O Si O O Si O Si O Si O O O O Si O O Si O Si O O O O Si O O Si O O Si Si O O Si Si O Si Si O O O O Hf O O O O O O O O O Hf Hf O Hf Hf O O Hf O Hf O O O Hf O Hf Hf O O O O O O Hf Hf O O O Hf Hf O O Hf O Hf O O Hf O O O Hf O O O O Hf Hf O Hf O O O Hf O O O O Hf Hf O O Ag Al O O Al O O Al O Al Ag Al O Al O O", "tags": "100010011000011001001011001001101010111110011001111100111000010011110011221211122212221211122112112121212221221112121211222212211112221121112121111111111111111111", "positions_angstrom": [[6.313, 9.061, 9.763], [10.329, 9.98, 5.276], [3.38, 1.358, 5.979], [6.757, 5.049, 8.173], [0.536, 9.672, 9.937], [6.169, 8.656, 5.476], [4.841, 9.188, 7.658], [3.403, 9.236, 11.474], [6.422, 7.07, 12.793], [3.032, 5.545, 5.051], [8.821, 7.913, 5.352], [7.364, 7.682, 6.019], [7.902, 3.769, 6.204], [7.856, 7.266, 10.319], [3.979, 1.853, 10.445], [0.332, 0.782, 6.094], [10.494, 8.426, 7.384], [4.429, 2.012, 8.902], [10.331, 9.633, 8.474], [9.469, 2.91, 8.2], [9.35, 4.027, 10.522], [4.723, 3.605, 8.8], [5.64, 5.751, 10.406], [5.593, 0.871, 8.868], [10.488, 4.592, 6.496], [1.016, 7.548, 5.085], [10.395, 3.458, 9.478], [3.54, 8.05, 5.713], [9.413, 3.357, 6.64], [6.865, 6.4, 11.285], [5.242, 8.871, 14.264], [0.295, 0.471, 7.698], [0.92, 2.551, 10.363], [10.304, 8.426, 5.754], [4.237, 7.95, 11.929], [1.853, 0.997, 5.659], [0.558, 9.82, 11.557], [7.976, 0.356, 13.882], [4.092, 1.604, 12.045], [8.121, 2.648, 12.461], [1.232, 2.36, 11.98], [9.912, 2.078, 5.772], [6.963, 6.157, 5.716], [6.809, 3.376, 10.273], [0.829, 4.682, 8.958], [3.625, 4.202, 5.817], [1.872, 6.428, 7.216], [1.867, 8.902, 11.887], [7.64, 8.39, 9.132], [3.73, 9.567, 9.922], [5.948, 4.454, 9.428], [0.825, 0.789, 12.147], [3.558, 1.579, 7.586], [3.666, 2.724, 5.128], [4.119, 6.418, 14.093], [5.097, 9.837, 9.075], [3.886, 0.021, 12.312], [4.324, 0.111, 5.512], [2.386, 6.914, 5.733], [5.187, 4.408, 6.185], [7.48, 7.823, 7.619], [9.066, 9.683, 13.927], [4.714, 9.126, 6.057], [2.556, 3.998, 7.041], [9.794, 9.292, 12.455], [8.01, 3.727, 11.326], [4.9, 7.594, 13.358], [5.387, 1.914, 13.004], [6.7, 4.818, 6.562], [1.29, 4.928, 7.452], [7.673, 5.187, 11.904], [8.778, 9.522, 8.988], [6.341, 5.651, 22.885], [1.091, 8.405, 21.124], [2.748, 8.192, 17.69], [1.083, 5.677, 20.933], [3.077, 1.611, 18.444], [0.505, 3.358, 12.97], [8.758, 7.381, 17.731], [4.595, 8.407, 21.112], [4.594, 0.432, 20.927], [6.342, 0.401, 22.88], [0.681, 2.193, 17.943], [2.839, 5.652, 22.878], [9.844, 9.525, 21.422], [8.089, 1.688, 22.517], [2.876, 6.97, 19.293], [8.09, 6.937, 22.514], [1.32, 0.557, 18.844], [1.032, 4.694, 17.265], [4.259, 9.523, 17.102], [4.591, 1.69, 22.511], [4.59, 3.156, 21.122], [4.708, 0.357, 18.674], [4.502, 3.944, 17.246], [9.841, 8.09, 22.949], [2.25, 8.207, 15.495], [6.375, 3.041, 17.371], [6.339, 8.092, 22.936], [4.398, 5.612, 18.71], [4.591, 6.942, 22.506], [0.79, 7.608, 17.942], [6.339, 2.842, 22.946], [10.305, 9.838, 15.05], [1.087, 3.153, 21.121], [9.838, 5.648, 22.885], [8.097, 8.402, 21.124], [9.741, 8.969, 17.227], [9.836, 4.272, 21.414], [9.838, 2.84, 22.942], [2.321, 3.164, 15.424], [6.298, 4.643, 18.876], [7.138, 6.342, 17.625], [2.838, 4.273, 21.414], [9.884, 10.04, 19.091], [2.844, 8.091, 22.935], [4.616, 10.402, 15.382], [9.844, 0.399, 22.893], [9.772, 3.599, 17.582], [2.878, 9.704, 19.282], [2.838, 2.841, 22.941], [2.844, 9.524, 21.41], [8.097, 0.426, 20.936], [4.592, 5.677, 20.929], [9.946, 3.512, 15.488], [1.089, 1.688, 22.513], [2.845, 0.4, 22.878], [7.952, 4.514, 16.858], [5.518, 7.165, 18.358], [6.326, 9.758, 19.293], [2.55, 3.286, 17.372], [6.341, 4.273, 21.416], [8.087, 3.148, 21.122], [1.088, 6.939, 22.513], [9.938, 4.644, 19.281], [7.019, 2.954, 15.03], [8.088, 5.676, 20.932], [1.128, 5.868, 18.889], [6.139, 1.792, 18.956], [2.822, 0.363, 14.918], [1.086, 0.43, 20.932], [8.139, 10.053, 17.127], [6.348, 9.525, 21.411], [7.879, 0.494, 18.823], [5.378, 1.31, 16.593], [1.451, 5.6, 14.518], [4.374, 3.661, 14.533], [7.492, 6.885, 14.406], [6.54, 6.601, 15.798], [8.434, 8.312, 14.448], [7.114, 1.862, 13.609], [8.335, 2.222, 17.9], [1.277, 9.947, 17.149], [1.545, 9.815, 15.367], [2.804, 2.482, 12.483], [8.344, 4.138, 15.104], [10.436, 6.82, 13.473], [0.951, 3.919, 14.577], [8.574, 5.574, 14.228], [2.747, 6.518, 15.202], [2.694, 4.396, 19.238], [3.271, 6.327, 16.907]]}, "structure_after_r2SCAN": {"cell_angstrom": [10.5, 10.5, 28.0], "elements": "O O Si O O O O Si O O O Si O O O Si O Si Si O O O O O O O Si O Si Si O O O Si O O Si O Si O Si O O O O Si O O Si O Si O O O O Si O O Si O O Si Si O O Si Si O Si Si O O O O Hf O O O O O O O O O Hf Hf O Hf Hf O O Hf O Hf O O O Hf O Hf Hf O O O O O O Hf Hf O O O Hf Hf O O Hf O Hf O O Hf O O O Hf O O O O Hf Hf O Hf O O O Hf O O O O Hf Hf O O Ag Al O O Al O O Al O Al Ag Al O Al O O", "tags": "100010011000011001001011001001101010111110011001111100111000010011110011221211122212221211122112112121212221221112121211222212211112221121112121111111111111111111", "positions_angstrom": [[6.299, 9.1, 9.757], [10.329, 9.98, 5.276], [3.38, 1.358, 5.979], [6.757, 5.049, 8.173], [0.554, 9.55, 9.899], [6.169, 8.656, 5.476], [4.841, 9.188, 7.658], [3.355, 9.168, 11.412], [6.372, 6.985, 12.726], [3.032, 5.545, 5.051], [8.821, 7.913, 5.352], [7.364, 7.682, 6.019], [7.902, 3.769, 6.204], [7.858, 7.326, 10.277], [3.911, 1.824, 10.41], [0.332, 0.782, 6.094], [10.494, 8.426, 7.384], [4.415, 2.016, 8.899], [10.331, 9.633, 8.474], [9.469, 2.91, 8.2], [9.4, 3.843, 10.556], [4.723, 3.605, 8.8], [5.653, 5.743, 10.389], [5.585, 0.883, 8.866], [10.488, 4.592, 6.496], [1.016, 7.548, 5.085], [10.432, 3.387, 9.46], [3.54, 8.05, 5.713], [9.413, 3.357, 6.64], [6.89, 6.419, 11.222], [5.143, 8.698, 14.15], [0.295, 0.471, 7.698], [0.972, 2.428, 10.254], [10.304, 8.426, 5.754], [4.188, 7.857, 11.787], [1.853, 0.997, 5.659], [0.488, 9.701, 11.516], [7.824, 0.216, 13.618], [4.017, 1.526, 12.002], [8.007, 2.776, 12.591], [1.157, 2.238, 11.895], [9.912, 2.078, 5.772], [6.963, 6.157, 5.716], [6.818, 3.377, 10.289], [0.827, 4.654, 8.957], [3.625, 4.202, 5.817], [1.872, 6.428, 7.216], [1.831, 8.849, 11.873], [7.628, 8.449, 9.11], [3.681, 9.56, 9.87], [5.956, 4.442, 9.43], [0.663, 0.693, 12.065], [3.558, 1.579, 7.586], [3.666, 2.724, 5.128], [3.996, 6.249, 13.881], [5.069, 9.852, 9.071], [3.879, -0.069, 12.261], [4.324, 0.111, 5.512], [2.386, 6.914, 5.733], [5.187, 4.408, 6.185], [7.48, 7.823, 7.619], [8.952, 9.586, 13.769], [4.714, 9.126, 6.057], [2.556, 3.998, 7.041], [9.677, 9.13, 12.306], [8.026, 3.729, 11.34], [4.813, 7.45, 13.219], [5.308, 1.872, 12.907], [6.7, 4.818, 6.562], [1.29, 4.928, 7.452], [7.835, 5.271, 11.744], [8.761, 9.587, 8.945], [6.101, 5.433, 22.629], [0.85, 8.187, 20.869], [2.524, 8.011, 17.441], [0.842, 5.46, 20.678], [2.865, 1.404, 18.234], [0.386, 3.265, 12.807], [8.556, 7.284, 17.773], [4.354, 8.189, 20.857], [4.353, 0.214, 20.672], [6.101, 0.183, 22.625], [0.488, 1.974, 17.684], [2.598, 5.435, 22.623], [9.603, 9.307, 21.166], [7.849, 1.47, 22.262], [2.62, 6.772, 19.025], [7.849, 6.719, 22.259], [1.111, 0.353, 18.611], [0.835, 4.491, 17.021], [4.057, 9.328, 16.895], [4.35, 1.472, 22.256], [4.349, 2.938, 20.867], [4.498, 0.16, 18.467], [4.307, 3.763, 17.028], [9.6, 7.872, 22.694], [2.094, 8.093, 15.203], [6.19, 2.859, 17.216], [6.098, 7.874, 22.681], [4.176, 5.43, 18.476], [4.35, 6.724, 22.251], [0.577, 7.346, 17.555], [6.098, 2.624, 22.69], [10.192, 9.858, 14.806], [0.846, 2.935, 20.866], [9.598, 5.43, 22.629], [7.856, 8.184, 20.869], [9.53, 8.765, 16.994], [9.596, 4.054, 21.159], [9.597, 2.622, 22.687], [2.135, 3.005, 15.22], [6.069, 4.413, 18.729], [7.005, 6.154, 17.606], [2.597, 4.055, 21.159], [9.669, 9.831, 18.837], [2.604, 7.874, 22.68], [4.448, 10.242, 15.218], [9.604, 0.182, 22.638], [9.575, 3.37, 17.356], [2.646, 9.491, 19.041], [2.598, 2.623, 22.686], [2.603, 9.306, 21.155], [7.856, 0.208, 20.681], [4.352, 5.459, 20.674], [9.742, 3.352, 15.272], [0.849, 1.47, 22.258], [2.605, 0.182, 22.623], [7.776, 4.363, 16.72], [5.353, 6.949, 18.271], [6.109, 9.546, 19.034], [2.353, 3.073, 17.158], [6.1, 4.055, 21.161], [7.847, 2.931, 20.866], [0.847, 6.721, 22.258], [9.706, 4.44, 19.029], [6.842, 2.777, 14.992], [7.848, 5.458, 20.677], [0.881, 5.67, 18.632], [5.941, 1.581, 18.77], [2.675, 0.264, 14.765], [0.846, 0.212, 20.677], [7.951, 9.88, 16.848], [6.107, 9.307, 21.156], [7.665, 0.271, 18.573], [5.189, 1.126, 16.428], [1.277, 5.479, 14.298], [4.227, 3.79, 14.449], [7.375, 6.835, 14.407], [6.423, 6.542, 15.784], [8.39, 8.223, 14.424], [6.984, 1.755, 13.536], [8.135, 2.022, 17.711], [1.08, 9.734, 16.932], [1.395, 9.706, 15.16], [2.699, 2.332, 12.446], [8.139, 3.997, 14.951], [10.208, 6.549, 13.159], [0.775, 3.804, 14.434], [8.377, 5.481, 14.169], [2.576, 6.404, 14.958], [2.461, 4.204, 18.986], [3.14, 6.191, 16.635]]}, "run_times": ["melt and quench of 2 cells with the learned potential PET-MAD, 64 runs (162 atoms): 2,179 to 6,500 s each on 4 vCPUs (AMD EPYC, Intel Xeon).", "r²SCAN relaxation, 127 runs (162 atoms): 92 to 948 s each on 16 vCPUs (AMD EPYC, Intel Xeon).", "HSE06 single point, 4 runs (162 atoms): 328 to 1,134 s each on 16 vCPUs (AMD EPYC, Intel Xeon)."]}